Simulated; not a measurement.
{"formula": "Ti2RhIrSb2", "space_group": "Pm", "property": "electric field gradients and quadrupole couplings", "method": {"name": "r²SCAN", "program": "dft", "known_error": "These runs use's own PAW data, which differ from the ground state's."}, "notes": ["The gradients are for atoms at rest. Vzz is the tensor's principal value of largest size. A coupling is the size of eQVzz/h, for the isotope's tabulated quadrupole moment Q (Stone, IAEA, INDC(NDS)-0833, 2021). A site's number counts its element's sites in the structure's order.", "Spin–orbit coupling is left out, which can move the gradients at and beside Ir and Sb. In our tests it moved some heavy elements' by next to nothing, and Bi's in Bi₂Se₃ by over half."], "caution": "Some of these results are doubtful; see the notes after them.", "structure": {"cell": {"a": 7.498, "b": 4.329, "c": 14.353, "beta": 100.02}, "sites": [["Ti", "1a", 0, 0, 0], ["Ti", "1a", 0.2494, 0, 0.7491], ["Ti", "1a", 0.4991, 0, 0.4988], ["Ti", "1a", 0.7495, 0, 0.2492], ["Ti", "1b", 0.001, 0.5, 0.4997], ["Ti", "1b", 0.2507, 0.5, 0.2496], ["Ti", "1b", 0.5008, 0.5, 0.0001], ["Ti", "1b", 0.7509, 0.5, 0.7496], ["Rh", "1a", 0.0626, 0, 0.1875], ["Rh", "1a", 0.5629, 0, 0.6869], ["Rh", "1a", 0.8127, 0, 0.4366], ["Rh", "1b", 0.5631, 0.5, 0.1875], ["Ir", "1a", 0.3126, 0, 0.9371], ["Ir", "1b", 0.0624, 0.5, 0.6869], ["Ir", "1b", 0.3123, 0.5, 0.4367], ["Ir", "1b", 0.8128, 0.5, 0.937], ["Sb", "1a", 0.1226, 0, 0.3737], ["Sb", "1a", 0.3754, 0, 0.1258], ["Sb", "1a", 0.6246, 0, 0.8735], ["Sb", "1a", 0.8725, 0, 0.6232], ["Sb", "1b", 0.1256, 0.5, 0.8747], ["Sb", "1b", 0.3777, 0.5, 0.6251], ["Sb", "1b", 0.6274, 0.5, 0.3744], ["Sb", "1b", 0.8758, 0.5, 0.1258]], "relaxed_in": "r²SCAN", "starting_structure": "a calculated one from the Open Quantum Materials Database"}, "values": {"sites": {"Ti1": {"Vzz_1e21_V_per_m2": 0.67, "asymmetry": 0.1, "isotope": "49Ti", "quadrupole_coupling_size_MHz": 4.01, "highest_NQR_line_MHz": 0.858}, "Ti2": {"Vzz_1e21_V_per_m2": 0.74, "asymmetry": 0.23, "isotope": "49Ti", "quadrupole_coupling_size_MHz": 4.43, "highest_NQR_line_MHz": 0.944}, "Ti3": {"Vzz_1e21_V_per_m2": 0.82, "asymmetry": 0.98, "isotope": "49Ti", "quadrupole_coupling_size_MHz": 4.88, "highest_NQR_line_MHz": 0.938}, "Ti4": {"Vzz_1e21_V_per_m2": 0.075, "asymmetry": 0.51, "isotope": "49Ti", "quadrupole_coupling_size_MHz": 0.448, "highest_NQR_line_MHz": 0.093}, "Ti5": {"Vzz_1e21_V_per_m2": -0.83, "asymmetry": 0.98, "isotope": "49Ti", "quadrupole_coupling_size_MHz": 4.94, "highest_NQR_line_MHz": 0.951}, "Ti6": {"Vzz_1e21_V_per_m2": -0.74, "asymmetry": 0.09, "isotope": "49Ti", "quadrupole_coupling_size_MHz": 4.44, "highest_NQR_line_MHz": 0.95}, "Ti7": {"Vzz_1e21_V_per_m2": 0.64, "asymmetry": 0.11, "isotope": "49Ti", "quadrupole_coupling_size_MHz": 3.84, "highest_NQR_line_MHz": 0.823}, "Ti8": {"Vzz_1e21_V_per_m2": 0.8, "asymmetry": 0.95, "isotope": "49Ti", "quadrupole_coupling_size_MHz": 4.75, "highest_NQR_line_MHz": 0.919}, "Rh1": {"Vzz_1e21_V_per_m2": -0.189, "asymmetry": 0.16}, "Rh2": {"Vzz_1e21_V_per_m2": 0.073, "asymmetry": 0.6}, "Rh3": {"Vzz_1e21_V_per_m2": -0.069, "asymmetry": 0.89}, "Rh4": {"Vzz_1e21_V_per_m2": -0.133, "asymmetry": 0.21}, "Ir1": {"Vzz_1e21_V_per_m2": 0.64, "asymmetry": 0.42, "Vzz_axis": "along its bonds to Sb and Ti", "isotope": "191Ir", "quadrupole_coupling_size_MHz": 12.7, "highest_NQR_line_MHz": 6.55}, "Ir2": {"Vzz_1e21_V_per_m2": -0.34, "asymmetry": 0.02, "Vzz_axis": "at 23° to its shortest bond (to Ti)", "isotope": "191Ir", "quadrupole_coupling_size_MHz": 6.8, "highest_NQR_line_MHz": 3.4}, "Ir3": {"Vzz_1e21_V_per_m2": 0.24, "asymmetry": 0.3, "Vzz_axis": "at 28° to its shortest bond (to Ti)", "isotope": "191Ir", "quadrupole_coupling_size_MHz": 4.65, "highest_NQR_line_MHz": 2.36}, "Ir4": {"Vzz_1e21_V_per_m2": 0.52, "asymmetry": 0.45, "Vzz_axis": "along its bonds to Sb and Ti", "isotope": "191Ir", "quadrupole_coupling_size_MHz": 10.3, "highest_NQR_line_MHz": 5.33}, "Sb1": {"Vzz_1e21_V_per_m2": 3.25, "asymmetry": 0.96, "isotope": "121Sb", "quadrupole_coupling_size_MHz": 42.6, "highest_NQR_line_MHz": 11.3}, "Sb2": {"Vzz_1e21_V_per_m2": 2.64, "asymmetry": 0.11, "isotope": "121Sb", "quadrupole_coupling_size_MHz": 34.7, "highest_NQR_line_MHz": 10.4}, "Sb3": {"Vzz_1e21_V_per_m2": -2.79, "asymmetry": 0.07, "isotope": "121Sb", "quadrupole_coupling_size_MHz": 36.7, "highest_NQR_line_MHz": 11.0}, "Sb4": {"Vzz_1e21_V_per_m2": -3.3, "asymmetry": 0.91, "isotope": "121Sb", "quadrupole_coupling_size_MHz": 43.3, "highest_NQR_line_MHz": 11.6}, "Sb5": {"Vzz_1e21_V_per_m2": 0.43, "asymmetry": 0.32, "isotope": "121Sb", "quadrupole_coupling_size_MHz": 5.62, "highest_NQR_line_MHz": 1.65}, "Sb6": {"Vzz_1e21_V_per_m2": -3.31, "asymmetry": 0.99, "isotope": "121Sb", "quadrupole_coupling_size_MHz": 43.4, "highest_NQR_line_MHz": 11.5}, "Sb7": {"Vzz_1e21_V_per_m2": 3.19, "asymmetry": 0.15, "isotope": "121Sb", "quadrupole_coupling_size_MHz": 41.9, "highest_NQR_line_MHz": 12.5}, "Sb8": {"Vzz_1e21_V_per_m2": 2.8, "asymmetry": 0.1, "isotope": "121Sb", "quadrupole_coupling_size_MHz": 36.8, "highest_NQR_line_MHz": 11.0}}}, "ground_state": {"method": "r²SCAN", "program": "dft", "energy_above_hull_meV_per_atom": 0, "magnetic_order": "none"}, "notes_on_the_results": {"notes": ["By Löwdin's projections in the DFT code, Ir1's d orbitals hold 8.16 electrons, and dxy + dx²−y² − (dxz + dyz)/2 − dz² is 0.00, with z along the axis of Vzz; Ir2's d orbitals hold 8.16 electrons, and dxy + dx²−y² − (dxz + dyz)/2 − dz² is 0.00, with z along the axis of Vzz; Ir4's d orbitals hold 8.16 electrons, and dxy + dx²−y² − (dxz + dyz)/2 − dz² is 0.00, with z along the axis of Vzz. These counts move charge from anions to cations, so they compare only between sites with like neighbours, and to about 0.03 electron. A positive imbalance makes Vzz more positive, but uneven p orbitals, which aren't counted, often outweigh it.", "The gradient at Ir1, Ir2, Ir3 and Ir4 is less sure than the known error says.", "Where the asymmetry is near 1, Vzz's sign and axis say little.", "The remaining notes are on the crystal's structure and ground state.", "Without spin–orbit coupling, a narrow gap in r²SCAN of a compound of Sb, Te, Hg or Tl can be too wide as well as too narrow."]}, "run_times": {"this_property": ["r²SCAN single point with electric field gradients (24 atoms, 100 k-points): 3.4 min on 4 vCPUs (Intel Xeon).", "r²SCAN single point (24 atoms, 100 k-points): 68 s on 16 vCPUs (AMD EPYC).", "Together these used 32 vCPU-minutes."]}}